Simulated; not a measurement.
{"formula": "SrCuPuS3", "space_group": "Cmcm", "property": "relaxed structure and formation energy", "method": {"name": "r²SCAN", "program": "dft", "known_error": "On compounds of Pa to Cm in our tests, with or without rVV10, it missed over 50 measured formation enthalpies by 0.07 to 0.08 eV per atom and 147 volumes by 2.2% on average."}, "notes": ["A learned potential took the relaxation's first steps, and DFT finished it. No distortion of lower symmetry was looked for, except any that an order of spins or orbitals brings, so the crystal may be unstable against one.", "The values with spin–orbit coupling rest on a further run, with no atom moved and the spins started along c. All the others leave it out. With Pa to Cm we haven't tested the coupling's effect on the formation energy against measurement, and it can differ much between functionals and between programs.", "The hull is built from a list of measured and predicted phases of these elements, in the same method. Most of those were relaxed by a learned potential and then loosely by DFT, which in a few left the potential's cell as it was.", "In our tests the cohesive energies of 22 transition metals missed by 0.4 eV per atom on average, and a compound carries its elements' errors in proportion.", "In our tests the cohesive energies of Th to Cm missed by up to 1 eV per atom.", "The density takes Pu's mass number as 244.", "A label such as S1 counts that element's sites, in the structure's order.", "Our list of phases has no other structure of this formula, so none was compared.", "A partly filled 5f shell has several states in r²SCAN, and a calculation can end in one that is up to 0.1 eV per atom above the lowest, with another gap and another ranking of the magnetic orders.", "The moments on plutonium are the spins alone, without the orbital moment, which opposes the spin and is usually as large or larger. The real moments on plutonium, and their order, may be quite different, or they may vanish. With five 5f electrons plutonium's real moment is about 1 μB at most, and with six it is zero, so a larger spin here doesn't mean a larger real moment.", "Plutonium has no stable isotope, so this crystal is radioactive.", "r²SCAN can choose the wrong magnetic order, or give one to a crystal that really has none."], "caution": "Some of these results are doubtful; see the notes after them.", "values": {"formation_energy_eV_per_atom": -1.825, "energy_above_hull_meV_per_atom": 0, "cohesive_energy_eV_per_atom": 4.79, "band_gap_eV": 0.46, "gap_is_direct": false, "least_direct_gap_eV": 0.69, "density_g_per_cm3": 6.01, "volume_Å3_per_atom": 22.64, "magnetic_order": "ferromagnetic", "kind_of_order_is_decided_in_this_method": false, "net_moment_μB_per_formula_unit": 5.0, "formation_energy_with_spin_orbit_eV_per_atom": -1.81, "band_gap_with_spin_orbit_eV": 0.49, "dimensions_of_bonding": 3, "is_polar": false, "nearest_neighbours_Å": {"Cu–S": 2.32, "Pu–S": 2.79, "Sr–S": 3.0}, "neighbours": {"Sr": "8 S (2 at 3.00, 4 at 3.08 and 2 at 3.72 Å) and 3 Cu (2 at 3.52 and 1 at 3.60 Å) [1 more S at 4.25 Å]", "Cu": "4 S (2 at 2.32 and 2 at 2.41 Å) [CuS₄ tetrahedron, angles 104 to 112°]", "Pu": "6 S (4 at 2.79 and 2 at 2.80 Å) [PuS₆ octahedron]", "S1": "2 Cu at 2.41 Å (112° apart), 2 Pu at 2.80 Å and 2 Sr at 3.00 Å", "S2": "1 Cu at 2.32 Å, 2 Pu at 2.79 Å and 3 Sr (2 at 3.08 and 1 at 3.72 Å)"}, "shortest_distances_of_other_pairs_Å": {"Cu–Pu": 3.31, "Sr–Sr": 3.98, "Cu–Cu": 3.98, "Pu–Pu": 3.98}, "lowest_mixture_of_other_formulas": [{"formula": "Sr2Cu2PuS5", "space_group": "C2/m", "share_of_atoms": 0.556, "formation_energy_eV_per_atom": -1.662, "structure_is_by_analogy": true}, {"formula": "Pu2S3", "space_group": "Pnma", "share_of_atoms": 0.278, "formation_energy_eV_per_atom": -2.167, "structure_is_by_analogy": true}, {"formula": "SrS", "space_group": "Fm-3m", "share_of_atoms": 0.111, "formation_energy_eV_per_atom": -2.464, "structure_is_from": "the Materials Project"}, {"formula": "Cu", "share_of_atoms": 0.056}], "energy_above_that_mixture_meV_per_atom": -26}, "structure": {"cell": {"a": 3.984, "b": 12.991, "c": 10.497}, "sites": [["Sr", "4c", 0, 0.251, 0.25], ["Cu", "4c", 0, 0.5277, 0.25], ["Pu", "4a", 0, 0, 0], ["S", "4c", 0, 0.9239, 0.25], ["S", "8f", 0, 0.3628, 0.5759]], "relaxed_in": "r²SCAN", "before_relaxation": {"source": "a calculated one from the Alexandria database", "space_group": "Cmcm", "cell": {"a": 3.991, "b": 12.98, "c": 10.353}, "sites": [["Sr", "4c", 0, 0.2515, 0.25], ["Cu", "4c", 0, 0.5271, 0.25], ["Pu", "4a", 0, 0, 0], ["S", "4c", 0, 0.9252, 0.25], ["S", "8f", 0, 0.3636, 0.5725]]}}, "notes_on_the_results": {"notes": ["In a separate calculation of its elastic constants at 0 K, a strain lowered the structure's energy, so it came out mechanically unstable. These values are for it undistorted.", "Through its 8 S, Sr shares faces with 2 Sr, edges with 4 Sr, 3 Cu and 6 Pu, and corners with 4 Cu and 4 Pu. Through its 4 S, Cu shares edges with 3 Sr and 4 Pu, and corners with 4 Sr and 2 Cu (Cu–S–Cu 112°). Through its 6 S, Pu shares edges with 6 Sr, 4 Cu and 2 Pu, and corners with 4 Sr and 2 Pu (Pu–S–Pu 139°).", "The formation energy is relative to fcc Sr (ferromagnetic in r²SCAN, unlike the real metal; the moments lower that metal by about 8 meV per Sr atom), fcc Cu, distorted δ-Pu (not its usual form, antiferromagnetic in r²SCAN, unlike the real metal) and orthorhombic S₈.", "The magnetic order is undecided, since the lowest states are too close to rank with confidence.", "The gap depends on the order: in r²SCAN and on the same k-points, another state, with opposed spins and no net moment, has a gap that is 0.05 eV wider.", "The band gap is indirect, from Γ to a point near k = (0.44, 0, 0). Both edges of the gap belong to the majority spin. The least direct gap within one spin lies at the zone-boundary point k = (0, 1, 0). r²SCAN puts the filled 5f levels of plutonium too high and the empty ones too low, so the real gap may be much wider than r²SCAN's. Here k is in the reciprocal axes of the conventional cell.", "Spin–orbit coupling changes the gap by at most a third, and on average narrows the direct gaps by under a third of the least one, so the bands are taken not to be inverted by it."]}, "run_times": {"relaxation_and_ground_state": ["The learned potential PET-OMat, first guess at the structure, which DFT may not use (12 atoms): 11 s on 4 vCPUs (AMD EPYC).", "r²SCAN single point, 6 runs (12 atoms, spin-polarised): from 76 s (48 k-points) to 2.4 min (80 k-points, light settings) on 4 vCPUs (Intel Xeon), summing to 11 min.", "r²SCAN single point, 11 runs (spin-polarised): from 30 s (24 atoms, 40 k-points, light settings) to 5.1 min (48 atoms, 36 k-points, light settings) on 16 vCPUs, summing to 17 min.", "r²SCAN relaxation (12 atoms, 80 k-points, spin-polarised, 9 steps): 1.7 min on 16 vCPUs (AMD EPYC).", "r²SCAN single point with band energies, 2 runs (12 atoms, 180 k-points, spin-polarised): 35 s (bands at 100 k-points) and 37 s (bands at 15 k-points) on 16 vCPUs (AMD EPYC).", "r²SCAN single point with band energies (12 atoms, 81 k-points, bands at 16 k-points, spin-polarised): 2.4 min on 4 vCPUs (Intel Xeon).", "r²SCAN+SOC single point with band energies, 2 runs (12 atoms, 81 k-points): 5.7 min (bands at 16 k-points) and 7.8 min (with a search for the band edges over many further k-points) on 16 vCPUs.", "Together these used 9.8 vCPU-hours."]}}